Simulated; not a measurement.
{"formula": "La2In8Al", "space_group": "P4/mmm", "property": "optical response and colour of a metal", "method": {"name": "r²SCAN", "program": "dft", "known_error": "In our tests on 21 metals, its reflectance near 633 nm missed the measured one by 4 percentage points in the median, but by 19 to 28 in copper, TiN and AuAl₂, and in an earlier test by 38 in VN."}, "notes": ["The spectrum is that of independent particles, without local fields or spin–orbit coupling. The free electrons' damping isn't calculated, but taken as 0.1 eV. The transitions between bands are smeared by 0.1 eV, and their lifetimes, which would smooth peaks and dips, are left out.", "A reflectance is a flat surface's at normal incidence, and the colour is that of its mirror reflection in daylight. They and ε are means over polarisations. The film is free-standing and has that mean ε, and the sunlight is AM1.5G. The sphere is far smaller than the wavelength, and a value for a range is a mean over photon energy.", "r²SCAN misplaces the f levels of La, so the transitions from or to them are unreliable.", "The lowest plasmon is taken as the first energy at which ε₁ rises through zero with an ε₂ under 2, or under 5 if that zero is sharp. The strongest peak of energy loss can lie far higher. Over 8 eV ε₁ often grazes zero, so the plasmon can be many eV wide, and another zero could have counted. Its energy hasn't been tested against measurement."], "values": {"unscreened_plasma_energy_of_free_electrons_eV": 4.97, "least_unscreened_plasma_energy_over_polarisations_eV": 4.83, "polarisation_of_plasmon_and_onset": "none, as they are those of the mean ε", "lowest_plasmon_eV": 11.75, "interband_onset_eV": null, "reflectance_percent": {"450 nm": 65, "550 nm": 71, "633 nm": 74, "650 nm": 74}, "permittivity_at_633_nm": {"ε1": -18, "ε2": 20}, "interband_ε2": {"0.5 eV": 118, "0.75 eV": 71, "1 eV": 49, "1.25 eV": 39, "1.5 eV": 31, "2 eV": 19, "3 eV": 9.9, "5 eV": 5.7}, "plasmonic_quality_−ε1/ε2_at_633_nm": 0.88, "colour_CIELAB": {"L*": 88, "a*": 0, "b*": 5, "C*": 5}, "sunlight_absorbed_by_an_opaque_piece_percent": 26, "daylight_through_a_10_nm_film_percent": 22, "width_of_hyperbolic_range_eV": 0.0, "absorption_of_a_small_sphere_in_water_um2_per_um3": {"400 to 700 nm": 16, "700 to 1350 nm": 3.0}, "mean_interband_ε2_from_800_to_2500_nm": 56}, "structure": {"cell": {"a": 4.878, "c": 12.287}, "sites": [["La", "2g", 0, 0, 0.307], ["In", "2e", 0, 0.5, 0.5], ["In", "2h", 0.5, 0.5, 0.3123], ["In", "4i", 0, 0.5, 0.1248], ["Al", "1a", 0, 0, 0]], "relaxed_in": "r²SCAN", "starting_structure": "a calculated one from the Alexandria database"}, "ground_state": {"method": "r²SCAN", "program": "dft", "energy_above_hull_meV_per_atom": 32, "magnetic_order": "none"}, "notes_on_the_results": {"notes": ["The free electrons' plasma energy is 4.97 eV (5.0 across c and 4.8 along c). With the transitions between bands, the lowest plasmon lies at 11.75 eV, where the mean ε₁ rises through zero and ε₂, with the free electrons' part, is 0.19.", "The mean ε₂ of the transitions between bands is already over 1 at 0.3 eV, the lowest energy that is looked at, so no onset is given. A clear window, in which it stays under 1 just above the plasmon, is looked for only where the plasmon lies under 5 eV.", "The absorption of a small sphere of it in water has no strong, clear peak between 0.5 and 5 eV, but rises to 83 μm² per μm³ by 5 eV. The sphere's plasmon needs ε₁ near −3.5 and a small ε₂."]}, "run_times": {"this_property": ["r²SCAN single point with independent-particle optics (11 atoms, 196 k-points, 98-point k-mesh for the optics, 171 bands, k·p interpolation between the k-points): 1.9 min on 4 vCPUs (AMD EPYC)."]}}